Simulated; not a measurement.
{"formula": "CaMg3Zn3", "space_group": "P6_3/m", "property": "orbital make-up of the electronic states", "method": {"name": "r²SCAN, with Löwdin's projections of the states", "program": "our DFT code", "known_error": "In our tests on 61 crystals, our DFT code and VASP agreed within 0.05 eV on a centre and 1 point on a share nine times in ten, but another choice of orbitals often changes a share by 10 to 60% of itself, and typically moves a centre by 0.1 eV, or by 0.3 for an early metal's d and 0.7 for a metal's p."}, "notes": ["Our DFT code projects the states on free atoms' orbitals, made orthogonal by Löwdin's method, and our own script averages over energy, so counts and shares are approximate.", "A shell's centre is the mean energy of the middle 80% of its filled states, over all its element's atoms, and its marks are the means around their 10% and 90% points. Its count includes its share of the bonds, so a formally empty shell has one too.", "In our tests against measurement (in arXiv:1505.05245 and arXiv:2007.11150), r²SCAN put the d states of Zn and Cd 1.6 to 3.2 eV too high.", "Energies are from the Fermi level, and states are counted down to −17 eV. A shell may have gaps between its marks, so its centre is a mean and needn't be a level. Weight in a distant band can pull a mark far out, and the centre too.", "Densities of states are of both spins, and are converged to about 5%, except beside narrow peaks and in dips. Those at the Fermi level are averaged over about 0.1 eV, so beside a steep edge they take in its tail.", "The empty d shell of Ca is projected on for the shares, and not for the counts.", "The d shell of Ca is wide enough to take in part of the neighbours' states, so its weight at the Fermi level can be too high."], "caution": "Some of these results are doubtful; see the notes after them.", "values": {"filled_shells": {"Zn 3d": {"electrons_per_atom": 10.0, "centre_eV": -7.48, "lower_mark_eV": -7.7, "upper_mark_eV": -7.2}}, "states_at_the_fermi_level_per_eV_per_atom": 0.42, "mean_states_per_eV_per_atom_in_ranges_from_the_fermi_level": {"−1.5 to 0 eV": 0.39, "−0.3 to 0 eV": 0.43, "0 to 0.3 eV": 0.36, "0 to 1.5 eV": 0.36}, "shares_at_the_fermi_level_percent": {"Ca 3d": 23, "Zn 3d": 1, "the rest": 76}, "states_at_the_fermi_level_per_eV_per_atom_of_its_element": {"Ca 3d": 0.69, "Zn 3d": 0.005}}, "structure": {"cell": {"a": 8.478, "c": 4.608}, "sites": [["Ca", "2c", "1/3", "2/3", 0.25], ["Mg", "6h", 0.2547, 0.0239, 0.25], ["Zn", "6h", 0.4696, 0.4008, 0.25]], "relaxed_in": "r²SCAN", "starting_structure": "a calculated one from the Alexandria database"}, "ground_state": {"method": "r²SCAN", "program": "our DFT code", "energy_above_hull_meV_per_atom": 65, "magnetic_order": "none"}, "notes_on_the_results": {"notes": ["Within 1.5 eV of the Fermi level the density of states, per eV and atom and averaged over about 0.1 eV, is highest (0.49) at +1.35 eV. Within 1.5 eV of the Fermi level it is lowest (0.30) at +1.10 eV.", "The rest of the states lies in shells that aren't named, such as most elements' outer s, or in no orbital, as between the atoms. At the Fermi level it is so large that the named shells are a poor description. Most metals' empty p shells aren't projected on, so their neighbours' counts and shares take in part of that weight."]}, "run_times": {"this_property": ["Our DFT code, r²SCAN single point with density of states, 2 runs (14 atoms, 200 k-points, 1,134-point k-mesh for the density of states): 16 to 19 s each on 16 vCPUs (AMD EPYC).", "Of these, the runs added for the analysis of the shells (methods run: r²SCAN) used 5.1 vCPU-minutes.", "Of these, the runs added for the analysis of the Fermi level (methods run: r²SCAN) used 4.3 vCPU-minutes.", "A calculation may also rest on runs that weren't added for it."]}}